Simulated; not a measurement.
{"formula": "ScTiSb", "space_group": "P4/nmm", "property": "plasma frequency and Fermi velocity", "method": {"name": "r²SCAN", "program": "The DFT code and BoltzTraP2 26.3.1", "known_error": "In our tests on 28 metals, its plasma frequencies missed the measured ones by 13% in the median and were mostly too high, most of all in the magnets Fe and FeSn, at 1.7 and 2.6 times the measured."}, "notes": ["BoltzTraP2 interpolated the bands from 637 irreducible k-points. The sums over the Fermi surface are at 300 K, without spin–orbit coupling, averaged over magnetic domains. The plasma frequency is Drude's, unscreened. All electrons are taken to have one mean free path λ, which isn't calculated. Correlations that make electrons heavier are left out.", "These are the figures of the magnetic order that is given, and can change much with that order.", "The remaining notes are on the crystal's structure and ground state.", "r²SCAN can give a metal moments that are too large, or that the real one lacks, and can choose the wrong order."], "caution": "The crystal's structure or ground state is in some doubt; see the notes after the results.", "structure": {"origin_choice": 2, "cell": {"a": 4.059, "c": 7.641}, "sites": [["Sc", "2c", 0.25, 0.25, 0.348], ["Ti", "2a", 0.75, 0.25, 0], ["Sb", "2c", 0.25, 0.25, 0.7343]], "relaxed_in": "r²SCAN", "starting_structure": "a calculated one from the Alexandria database"}, "values": {"plasma_frequency_eV": 1.9, "rms_fermi_velocity_1e5_m_per_s": 1.93, "resistivity_times_mean_free_path_1e-16_ohm_m2": 28.3, "lowest_plasma_frequency_eV": 1.66, "highest_plasma_frequency_eV": 2.01, "resistivity_times_mean_free_path_along_best_axis_1e-16_ohm_m2": 24.8, "resistivity_times_mean_free_path_along_worst_axis_1e-16_ohm_m2": 39.3}, "ground_state": {"method": "r²SCAN", "program": "dft", "energy_above_hull_meV_per_atom": 0, "magnetic_order": "antiferromagnetic"}, "notes_on_the_results": {"notes": ["The plasma frequency is 2.01 eV in the ab plane and 1.66 along c, with a root mean square of 1.90. On their own k-mesh, these sums have 0.78 states per eV and atom at the Fermi level.", "The resistivity times λ is 24.8 × 10⁻¹⁶ Ω m² in the ab plane and 39.3 along c, with a harmonic mean of 28.3.", "The remaining notes are on the crystal's structure and ground state.", "In its magnetic order, a distortion strains the crystal by up to 0.8% and shifts atoms by up to 0.02 Å, which is averaged out in the structure that is given."]}, "run_times": {"this_property": ["r²SCAN single point with band energies, 5 runs (12 atoms, 400 k-points, spin-polarised): from 38 s (bands at 91 k-points) to 2.5 min (bands at 637 k-points) on 16 vCPUs (AMD EPYC), summing to 5.8 min.", "BoltzTraP2, band interpolation and Boltzmann transport, 3 runs (12 atoms, 14 bands): from 4 s (91 irreducible k-points) to 5 s (637 irreducible k-points) on 4 vCPUs (Intel Xeon), summing to 14 s.", "Together these used 93 vCPU-minutes."]}}